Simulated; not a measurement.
{"title": "On CdF₂(111), SiHCl(CH₃)₂ hands one Cl to one Cd atom, and leaves with one of the surface's halogen atoms", "sort": "barrier of a ligand exchange", "process": "A model of a step in thermal atomic layer etching. Materials and reagents are varied systematically, so this pair needn't be a known or workable etch.", "equation": "F* + SiHCl(CH₃)₂ → Cl* + SiHF(CH₃)₂", "notation": "A star marks what is bound to the surface. Each gas is the one written molecule, though some would condense or form dimers, as those of Al and Ga do strongly.", "surface": "CdF₂(111). The reacting atom is one of the top Cd atoms, chosen for its low coordination. It starts with 7 F as neighbours, of which no F is terminal. Only paths that hand the ligand to that atom were searched.", "series": [{"series": "On fluorides and fluorinated surfaces, SiHCl(CH₃)₂ hands one Cl to a metal atom, and leaves with one of the surface's halogen atoms", "what_changes": "the surface", "here": "CdF₂(111)"}, {"series": "On the (111) face of a fluorite difluoride, SiHCl(CH₃)₂ hands one Cl to a metal atom, and leaves with one of the surface's halogen atoms", "what_changes": "the compound", "here": "CdF₂"}, {"series": "On CdF₂(111), a reagent hands one Cl to one Cd atom, and leaves with one of the surface's halogen atoms", "what_changes": "the reagent", "here": "SiHCl(CH₃)₂"}, {"series": "On CdF₂(111), a compound of Si hands one Cl to one Cd atom, and leaves with one of the surface's halogen atoms", "what_changes": "the ligands that stay", "here": "SiHCl(CH₃)₂"}], "method": {"slab": "The slab was cut from the crystal, at r²SCAN+rVV10's lattice, as a stoichiometric and nonpolar one whose ending the learned potential PET-MAD chose. Both its sides were relaxed in r²SCAN+rVV10 before its lowest atoms were held. For this record DFT relaxed all but the 24 held atoms of the slab's 108 (Cd₃₆F₇₂), in a periodic cell of 13.14 by 13.14 Å at 60° (1.50 nm²) that is 25 Å high.", "dft": "Plane-wave PAW DFT, with a cutoff of 570 eV (around which the plane waves fade out), the Γ point alone, Gaussian smearing of 0.02 eV and a dipole correction. Each gas is one molecule in a box, at the same cutoff. Structures were converged on r²SCAN+rVV10's own forces, to 0.03 eV/Å unless a doubt says otherwise, by our optimiser, in which a learned potential only chooses the next point. Each energy is then a single point with a search for lower electronic states, magnetic ones included. The values in HSE06-D3(BJ), rev-vdW-DF2, RPBE and ωB97M-V are such single points on r²SCAN+rVV10's structures, and not those methods' own minima or saddles. RPBE has no dispersion term, so can put a state that dispersion binds, as it does a large adsorbed molecule, far too high.", "search": "Paths were searched with the potential PET-MAD (PET-MAD-S 1.6, learned from r²SCAN without spin), with D3(BJ) added. From 16 choices of reacting atoms it relaxed 208 poses with the bonds half made, tried to climb from 32 of them to saddles, and drove the bonds from 20 other starts, and found 26 paths, repeats included. The choices were of these sorts: Si goes to a bridging F of the same Cd atom; Si goes to a bridging F that isn't bonded to that Cd atom. One of the lowest paths was then tried in DFT. Each saddle has a negative curvature in DFT, and was followed down on both sides. A lower path, or another reaction altogether, may exist. Any barrier between the gas and the path's start wasn't searched for in DFT. Where a path's products lie above its saddle, it was ranked mostly by their energy in the potential. The chosen path began with the reagent's centre already on the anion, so DFT also sought the way there, by drawing that bond apart. The given path starts with the steps that it found. The potential also searched for deeper bound states, from about 30 starts in which the ligand had already passed.", "zero_point_terms": "They are harmonic, from the vibrations of 15 atoms at and around the reacting bonds, with all the others held.", "warnings": "The optimiser's points go through the program's interface for dynamics, which can warn of a trajectory's energy whenever the search jumps to an unrelated structure. A real change of electronic state at a given structure shows against its single point, and is then listed as a doubt."}, "known_errors": ["This sort missed our check against the temperatures at which chlorosilanes begin to exchange Cl for F on fluoride powders, which tests only an order. Over 14 cases, the path's highest point over the free reagent in r²SCAN+rVV10 put 16 of 22 like pairs (73%) in the measured order, where the mark was 75% and chance gives 50%. No other reagent or sort of surface was tested. Si(CH₃)₄, which doesn't react, lay above SiCl₄ on 5 of the 5 fluorides that have both values, where the mark was 5 of 6. No single step's measured barrier was found.", "A search with twice the effort and another seed led DFT to a highest saddle or a product over 0.1 eV lower in 8 of 28 repeated cases (by up to 1.19 eV), and to another sort of outcome in 3. On bare oxides alone, it found a lower one in 4 of 7. A finer k-mesh changed 14 cases' energies by 0.003 eV on average (0.4% of their mean size), and by at most 0.01.", "Molecules and crystals passed our check of the changes between like cases, against measured or tabulated enthalpies, which include the vibrations that these energies lack. r²SCAN+rVV10's mean errors, with their shares of the enthalpies' mean size, were 0.17 eV (5%) for 19 sublimations of halides, 0.10 eV (9%) for 13 gaseous dimers and adducts, 0.31 eV (33%) for 9 gas reactions that each exchange two to four F for Cl (half of it from InF₃ alone) and 0.33 eV (35%) for 4 reactions that form gaseous acetylacetonates. In the first two groups its values mostly lie above the enthalpies. On r²SCAN+rVV10's structures the four shares were 4, 8, 50 and 52% in HSE06-D3(BJ); 11, 10, 39 and 46% in rev-vdW-DF2; 43, 42, 41 and 53% in RPBE; 4, 5, 35 and 24% in ωB97M-V.", "Energies are electronic ones, extrapolated to no smearing, with no zero-point, thermal or entropy terms and no spin–orbit coupling. They hold for this slab and coverage, and the slab's size wasn't varied for this case."], "reacting_bonds": {"site_and_mechanism": "Si goes to a bridging F of the same Cd atom", "bonds_to_form": ["Cl111–Cd30", "Si109–F92"], "bonds_to_break": ["Si109–Cl111"], "bonds_free_to_break_or_stay": ["F92–Cd30"]}, "outcome": "Two saddles were found on the path. This path's largest rise is from the path's end to the products apart. Off this path, a larger rise is the leaving molecule's desorption (with any later settling of the surface), after the exchange, from the most strongly bound state that a separate search found.", "values": [{"quantity": "barrier", "definition": "The energy of saddle 1 less that of the path's start. It's the path's largest rise from a minimum to a later saddle. Each method takes its own largest such value, among the sound states that it calculated, so in RPBE it's from the path's start to saddle 2.", "eV": {"r²SCAN+rVV10": 0.22, "HSE06-D3(BJ)": 0.22, "rev-vdW-DF2": 0.27, "RPBE": 0.6, "ωB97M-V": 0.27}, "agreement": "The slab's 4 methods with dispersion span 0.05 eV, or 23% of r²SCAN+rVV10's value.", "zero_point_term_to_add_eV": {"r²SCAN+rVV10": 0.0}}, {"quantity": "saddle's energy from the gas", "definition": "The energy of saddle 1 less that of the reactants apart. It's negative where the saddle lies below the gas's level. Each method takes its own largest such value, among the sound states that it calculated, so in rev-vdW-DF2 and RPBE it's from the reactants apart to saddle 2.", "eV": {"r²SCAN+rVV10": -0.35, "HSE06-D3(BJ)": -0.33, "rev-vdW-DF2": -0.14, "RPBE": 0.93, "ωB97M-V": -0.24}, "agreement": "The slab's 4 methods with dispersion agree on the sign, and span 0.21 eV, or 60% of r²SCAN+rVV10's value. RPBE, without dispersion, has the opposite sign to r²SCAN+rVV10.", "zero_point_term_to_add_eV": {"r²SCAN+rVV10": 0.01}}, {"quantity": "reverse barrier", "definition": "The energy of saddle 1 less that of the path's end. It's the largest such rise on the way back from the path's end. Each method takes its own largest such value, among the sound states that it calculated, so in rev-vdW-DF2 and RPBE it's from the path's end to saddle 2.", "eV": {"r²SCAN+rVV10": 1.28, "HSE06-D3(BJ)": 1.3, "rev-vdW-DF2": 1.26, "RPBE": 1.5, "ωB97M-V": 1.34}, "agreement": "The slab's 4 methods with dispersion span 0.08 eV, or 6% of r²SCAN+rVV10's value.", "zero_point_term_to_add_eV": {"r²SCAN+rVV10": -0.02}}, {"quantity": "largest rise", "definition": "Each method's own largest rise from one state to a later one, between the reactants and the products, among the path's states that it calculated. In r²SCAN+rVV10 it's from the path's end to the products apart.", "eV": {"r²SCAN+rVV10": 0.47, "HSE06-D3(BJ)": 0.42, "rev-vdW-DF2": 0.31, "RPBE": 0.93, "ωB97M-V": 0.44}, "agreement": "The slab's 4 methods with dispersion span 0.16 eV, or 34% of r²SCAN+rVV10's value.", "zero_point_term_to_add_eV": {"r²SCAN+rVV10": -0.03}}, {"quantity": "adsorption energy", "definition": "The energy of the path's start less that of the reactants apart. It's negative where the gas binds, before it reacts. Only places near the reacting sites were searched.", "eV": {"r²SCAN+rVV10": -0.57, "HSE06-D3(BJ)": -0.55, "rev-vdW-DF2": -0.41, "RPBE": 0.33, "ωB97M-V": -0.51}, "agreement": "The slab's 4 methods with dispersion agree on the sign, and span 0.16 eV, or 28% of r²SCAN+rVV10's value. RPBE, without dispersion, has the opposite sign to r²SCAN+rVV10.", "zero_point_term_to_add_eV": {"r²SCAN+rVV10": 0.02}}, {"quantity": "reaction energy", "definition": "The energy of the products apart less that of the reactants apart. It's negative where the step releases energy. The surface after was relaxed from this path's end, and may not be in its lowest form.", "eV": {"r²SCAN+rVV10": -1.16, "HSE06-D3(BJ)": -1.21, "rev-vdW-DF2": -1.09, "RPBE": -0.86, "ωB97M-V": -1.15}, "agreement": "The slab's 4 methods with dispersion agree on the sign, and span 0.12 eV, or 10% of r²SCAN+rVV10's value. RPBE, without dispersion, has the same sign as r²SCAN+rVV10.", "zero_point_term_to_add_eV": {"r²SCAN+rVV10": 0.01}}, {"quantity": "reaction energy before anything leaves", "definition": "The energy of the path's end less that of the reactants apart.", "eV": {"r²SCAN+rVV10": -1.63, "HSE06-D3(BJ)": -1.63, "rev-vdW-DF2": -1.4, "RPBE": -0.57, "ωB97M-V": -1.59}, "agreement": "The slab's 4 methods with dispersion agree on the sign, and span 0.23 eV, or 14% of r²SCAN+rVV10's value. RPBE, without dispersion, has the same sign as r²SCAN+rVV10.", "zero_point_term_to_add_eV": {"r²SCAN+rVV10": 0.04}}, {"quantity": "desorption energy of what leaves", "definition": "The energy of the products apart less that of the path's end. It includes the surface's relaxation afterwards, and no barrier to it was searched for.", "eV": {"r²SCAN+rVV10": 0.47, "HSE06-D3(BJ)": 0.42, "rev-vdW-DF2": 0.31, "RPBE": -0.29, "ωB97M-V": 0.44}, "agreement": "The slab's 4 methods with dispersion agree on the sign, and span 0.16 eV, or 34% of r²SCAN+rVV10's value. RPBE, without dispersion, has the opposite sign to r²SCAN+rVV10.", "zero_point_term_to_add_eV": {"r²SCAN+rVV10": -0.03}}, {"quantity": "energy of the deepest bound state that a separate search found", "definition": "From the reactants apart. The potential proposed it, and DFT relaxed it. The way into it wasn't calculated. In it the exchange is done, and the molecule that is to leave is still adsorbed. It has the bonds Cd23–Cl111 2.70, Cd30–Cl111 2.65, Cd33–Cl111 2.68, Cd36–F92 2.39, F92–Si109 1.63, Si109–H110 1.48, Si109–C112 1.85 and Si109–C116 1.85 Å.", "eV": {"r²SCAN+rVV10": -1.74, "HSE06-D3(BJ)": -1.74, "rev-vdW-DF2": -1.5, "RPBE": -0.59, "ωB97M-V": -1.69}, "agreement": "The slab's 4 methods with dispersion agree on the sign, and span 0.24 eV, or 14% of r²SCAN+rVV10's value. RPBE, without dispersion, has the same sign as r²SCAN+rVV10."}, {"quantity": "rise from that state", "definition": "The energy of the leaving gas and the surface after the step, less that state's. It is the leaving molecule's desorption (with any later settling of the surface), after the exchange, from the most strongly bound state that a separate search found. It matters only if the molecule reaches that state. The other values count from the path's own states.", "eV": {"r²SCAN+rVV10": 0.59, "HSE06-D3(BJ)": 0.53, "rev-vdW-DF2": 0.4, "RPBE": -0.27, "ωB97M-V": 0.54}, "agreement": "The slab's 4 methods with dispersion span 0.19 eV, or 32% of r²SCAN+rVV10's value. RPBE, without dispersion, has the opposite sign to r²SCAN+rVV10."}], "rate_constants": {"about": "log₁₀ of rates in s⁻¹ over one saddle at one site, by harmonic transition-state theory. Each takes its method's energies, and r²SCAN+rVV10's quantum vibrations of the atoms that the zero-point terms cover, with those under 50 cm⁻¹ raised to that. The spread is that of the methods with dispersion. It isn't the whole error, since tunnelling, other paths, anharmonic motion and the other atoms' entropy are left out. None is given where a barrier is too low for the theory, or from a molecule that the method binds by under 3kT. They haven't been checked against measurements, and aren't rates of growth or etching.", "tables": [{"of": "From the gas over saddle 1. It's for a free site and an ideal gas at 1 Torr, and holds while adsorbed molecules mostly desorb again. None is given where they would mostly fill the site. In RPBE another of the path's rises is larger, so there the step can be slower than this.", "rates": [{"celsius": 150, "log10_per_second": {"r²SCAN+rVV10": 4.1, "HSE06-D3(BJ)": 3.9, "rev-vdW-DF2": 1.7, "RPBE": -9.8, "ωB97M-V": 2.9}, "spread_in_decades": 2.4}, {"celsius": 250, "log10_per_second": {"r²SCAN+rVV10": 3.5, "HSE06-D3(BJ)": 3.3, "rev-vdW-DF2": 1.6, "RPBE": -7.8, "ωB97M-V": 2.5}, "spread_in_decades": 1.9}, {"celsius": 350, "log10_per_second": {"r²SCAN+rVV10": 3.1, "HSE06-D3(BJ)": 3.0, "rev-vdW-DF2": 1.5, "RPBE": -6.4, "ωB97M-V": 2.3}, "spread_in_decades": 1.6}]}, {"of": "From the path's start over saddle 1. The molecule can desorb instead, so this doesn't rank gases by how readily they react. Another stretch of the step rises by more than this barrier, so the whole step can be slower.", "rates": [{"celsius": 150, "log10_per_second": {"r²SCAN+rVV10": 9.4, "HSE06-D3(BJ)": 9.4, "rev-vdW-DF2": 8.8, "RPBE": null, "ωB97M-V": 8.8}, "spread_in_decades": 0.6}, {"celsius": 250, "log10_per_second": {"r²SCAN+rVV10": 9.9, "HSE06-D3(BJ)": 9.9, "rev-vdW-DF2": 9.4, "RPBE": null, "ωB97M-V": 9.4}, "spread_in_decades": 0.5}, {"celsius": 350, "log10_per_second": {"r²SCAN+rVV10": 10.2, "HSE06-D3(BJ)": 10.2, "rev-vdW-DF2": 9.8, "RPBE": null, "ωB97M-V": 9.8}, "spread_in_decades": 0.4}]}, {"of": "Backwards from the path's end over saddle 1. The molecule can desorb instead, so this doesn't rank gases by how readily they react.", "rates": [{"celsius": 150, "log10_per_second": {"r²SCAN+rVV10": -2.9, "HSE06-D3(BJ)": -3.1, "rev-vdW-DF2": -2.6, "RPBE": null, "ωB97M-V": -3.6}, "spread_in_decades": 1.0}, {"celsius": 250, "log10_per_second": {"r²SCAN+rVV10": 0.0, "HSE06-D3(BJ)": -0.2, "rev-vdW-DF2": 0.3, "RPBE": null, "ωB97M-V": -0.6}, "spread_in_decades": 0.9}, {"celsius": 350, "log10_per_second": {"r²SCAN+rVV10": 2.0, "HSE06-D3(BJ)": 1.8, "rev-vdW-DF2": 2.2, "RPBE": null, "ωB97M-V": 1.5}, "spread_in_decades": 0.7}]}]}, "states": {"about": "All of these are r²SCAN+rVV10's, unless a key names another method. An atom's number is its place in the cell, and a bonded neighbour is any atom within about 1.3 times the sum of the covalent radii, which at a saddle can be a mere contact. Energies count from the surface before the step, with any arriving gas far away. An imaginary wavenumber is from DFT's curvature along a direction that the optimiser's model gave, so its size is a lower limit. A slab's gap and edges are those of the whole thin slab at its k-points, surface states and underside included, so they aren't the material's own. Where a molecule has no bound empty level, its LUMO is a state of its box. The dipole is the whole cell's, and is positive where its positive end is on top.", "in_order": [{"state": "the surface before the step", "is": "a minimum", "lengths_Å": {"F92–Cd30": 2.33}, "bonded_neighbours_Å": {"Cd30": "F82 2.32, F85 2.32, F83 2.32, F94 2.32, F49 2.33, F80 2.33, F92 2.33", "F92": "Cd23 2.32, Cd30 2.33, Cd33 2.33"}, "bader_charges_e": {"Cd30": 1.52, "F92": -0.76}, "gap_eV": {"r²SCAN+rVV10": 3.99, "HSE06-D3(BJ)": 5.39}, "band_edges_from_the_vacuum_eV": {"r²SCAN+rVV10": {"highest_filled": -8.61, "lowest_empty": -4.63}, "HSE06-D3(BJ)": {"highest_filled": -9.57, "lowest_empty": -4.18}}, "dipole_e_Å": 0.02}, {"state": "the arriving gas", "is": "a molecule of SiC₂H₇Cl", "lengths_Å": {"Si109–Cl111": 2.07}, "bonded_neighbours_Å": {"Si109": "H110 1.48, C112 1.86, C116 1.86, Cl111 2.07", "Cl111": "Si109 2.07"}, "bader_charges_e": {"Si109": 2.92, "Cl111": -0.8}, "homo_lumo_gap_eV": {"r²SCAN+rVV10": 7.35, "HSE06-D3(BJ)": 7.63}}, {"state": "the path's start", "is": "a minimum", "energy_eV": -0.57, "lengths_Å": {"Cl111–Cd30": 2.88, "Si109–F92": 2.9, "Si109–Cl111": 2.1, "F92–Cd30": 2.38}, "bonded_neighbours_Å": {"Cd30": "F83 2.33, F49 2.33, F82 2.35, F94 2.35, F80 2.37, F92 2.38, F85 2.38, Cl111 2.88", "F92": "Cd33 2.25, Cd23 2.31, Cd30 2.38", "Si109": "H110 1.49, C116 1.85, C112 1.85, Cl111 2.10", "Cl111": "Si109 2.10, Cd30 2.88"}, "bader_charges_e": {"Cd30": 1.51, "F92": -0.77, "Si109": 2.91, "Cl111": -0.76, "sum over the atoms from the gas": 0.09}, "gap_eV": {"r²SCAN+rVV10": 3.59, "HSE06-D3(BJ)": 4.64}, "dipole_e_Å": 0.44}, {"state": "saddle 1", "is": "a saddle", "energy_eV": -0.35, "lengths_Å": {"Cl111–Cd30": 2.67, "Si109–F92": 2.0, "Si109–Cl111": 2.17, "F92–Cd30": 2.64}, "angles_deg": {"Si109–Cl111–Cd30": 103, "F92–Cd30–Cl111": 61, "Cl111–Si109–F92": 81, "Cd30–F92–Si109": 109}, "imaginary_wavenumber_per_cm": 69, "bonded_neighbours_Å": {"Cd30": "F83 2.29, F49 2.31, F82 2.33, F94 2.35, F80 2.37, F85 2.38, Cl111 2.67", "F92": "Si109 2.00, Cd33 2.26", "Si109": "H110 1.53, C116 1.86, C112 1.88, F92 2.00, Cl111 2.17", "Cl111": "Si109 2.17, Cd30 2.67"}, "bader_charges_e": {"Cd30": 1.49, "F92": -0.83, "Si109": 2.95, "Cl111": -0.72}, "gap_eV": {"r²SCAN+rVV10": 2.62, "HSE06-D3(BJ)": 3.63}, "dipole_e_Å": 0.11, "other_bonds_since_the_reactants": "Cd23–H110 formed"}, {"state": "intermediate 1", "is": "a minimum", "energy_eV": -0.44, "lengths_Å": {"Cl111–Cd30": 2.62, "Si109–F92": 1.72, "Si109–Cl111": 2.36, "F92–Cd30": 2.74}, "other_bonds_since_the_reactants": "Cd23–Si109 and Cd23–H110 formed"}, {"state": "saddle 2", "is": "a saddle", "energy_eV": -0.38, "lengths_Å": {"Cl111–Cd30": 2.5, "Si109–F92": 1.69, "Si109–Cl111": 2.77, "F92–Cd30": 2.99}, "angles_deg": {"Si109–Cl111–Cd30": 94, "F92–Cd30–Cl111": 59, "Cl111–Si109–F92": 72, "Cd30–F92–Si109": 108}, "imaginary_wavenumber_per_cm": 71, "bonded_neighbours_Å": {"Cd30": "F83 2.29, F82 2.35, F85 2.37, F94 2.37, F49 2.38, F80 2.44, Cl111 2.50", "F92": "Si109 1.69, Cd23 2.42", "Si109": "H110 1.52, F92 1.69, C116 1.85, C112 1.86", "Cl111": "Cd30 2.50"}, "bader_charges_e": {"Cd30": 1.44, "F92": -0.89, "Si109": 2.97, "Cl111": -0.65}, "gap_eV": {"r²SCAN+rVV10": 2.31, "HSE06-D3(BJ)": 3.31}, "dipole_e_Å": 0.05}, {"state": "the path's end", "is": "a minimum", "energy_eV": -1.63, "lengths_Å": {"Cl111–Cd30": 2.64, "Si109–F92": 1.63, "Si109–Cl111": 3.78, "F92–Cd30": 5.12}, "bonded_neighbours_Å": {"Cd30": "F83 2.28, F94 2.32, F80 2.32, F85 2.33, F49 2.34, F82 2.35, Cl111 2.64", "F92": "Si109 1.63, Cd23 2.50", "Si109": "H110 1.48, F92 1.63, C116 1.85, C112 1.85", "Cl111": "Cd30 2.64, Cd33 2.65, Cd23 2.75"}, "bader_charges_e": {"Cd30": 1.47, "F92": -0.88, "Si109": 3.02, "Cl111": -0.61}, "gap_eV": {"r²SCAN+rVV10": 3.61, "HSE06-D3(BJ)": 4.7}, "dipole_e_Å": 0.31, "other_bonds_since_the_reactants": "Cd23–Cl111 and Cd33–Cl111 formed, and Cd33–F92 parted"}, {"state": "the surface after the step", "is": "a minimum", "lengths_Å": {"Cl111–Cd30": 2.67}, "bonded_neighbours_Å": {"Cd30": "F83 2.29, F94 2.32, F85 2.32, F80 2.33, F82 2.34, F49 2.34, Cl111 2.67", "Cl111": "Cd33 2.67, Cd23 2.67, Cd30 2.67"}, "bader_charges_e": {"Cd30": 1.48, "Cl111": -0.6}, "gap_eV": {"r²SCAN+rVV10": 3.66, "HSE06-D3(BJ)": 4.75}, "band_edges_from_the_vacuum_eV": {"r²SCAN+rVV10": {"highest_filled": -8.36, "lowest_empty": -4.7}, "HSE06-D3(BJ)": {"highest_filled": -9.02, "lowest_empty": -4.27}}, "dipole_e_Å": -0.06, "other_bonds_since_the_reactants": "Cd23–Cl111 and Cd33–Cl111 formed"}, {"state": "the leaving gas", "is": "a molecule of SiC₂H₇F", "lengths_Å": {"Si109–F92": 1.61}, "bonded_neighbours_Å": {"F92": "Si109 1.61", "Si109": "H110 1.49, F92 1.61, C112 1.85, C116 1.85"}, "bader_charges_e": {"F92": -0.88, "Si109": 3.03}, "homo_lumo_gap_eV": {"r²SCAN+rVV10": 7.66, "HSE06-D3(BJ)": 8.0}}]}, "structures": {"about": "Positions in Å of the reacting groups and the atoms that hold them, with the vacuum along +z. The minima and saddles are r²SCAN+rVV10's. The slab is periodic in its plane, so two bonded atoms may be printed a cell apart.", "the path's start": "Cd23 -0.01 3.78 13.01; Cd30 3.29 5.69 13.08; Cd33 3.30 1.86 12.95; F49 1.10 5.68 12.28; F80 3.28 5.69 10.71; F82 4.41 3.81 12.23; F83 4.38 7.58 12.24; F85 2.16 7.66 13.76; F92 2.20 3.67 13.68; F94 5.53 5.70 13.79; Si109 1.38 4.28 16.39; H110 0.38 4.46 15.30; Cl111 3.03 5.49 15.94; C112 0.66 4.97 17.96; H113 1.38 4.92 18.78; H114 0.36 6.01 17.83; H115 -0.23 4.39 18.24; C116 1.91 2.52 16.60; H117 1.04 1.91 16.88; H118 2.33 2.10 15.69; H119 2.64 2.43 17.40", "saddle 1": "Cd23 -0.09 3.77 13.03; Cd30 3.35 5.76 13.09; Cd33 3.33 1.82 12.96; F49 1.17 5.58 12.36; F80 3.29 5.71 10.72; F82 4.33 3.81 12.27; F83 4.40 7.61 12.24; F85 2.15 7.71 13.72; F92 2.27 3.52 14.00; F94 5.60 5.71 13.76; Si109 1.59 3.84 15.85; H110 0.31 3.89 15.03; Cl111 3.04 5.45 15.72; C112 0.78 4.51 17.41; H113 1.49 4.59 18.24; H114 0.34 5.50 17.24; H115 -0.03 3.84 17.71; C116 2.27 2.19 16.38; H117 1.45 1.63 16.84; H118 2.71 1.56 15.61; H119 3.02 2.36 17.16", "saddle 2": "Cd23 -0.20 3.76 12.99; Cd30 3.41 5.81 13.21; Cd33 3.34 1.80 12.99; F49 1.18 5.54 12.43; F80 3.30 5.72 10.77; F82 4.20 3.77 12.37; F83 4.39 7.65 12.25; F85 2.14 7.73 13.77; F92 1.83 3.52 14.28; F94 5.75 5.75 13.59; Si109 1.18 3.98 15.77; H110 -0.19 3.49 15.32; Cl111 3.74 5.04 15.57; C112 0.83 5.76 16.18; H113 1.42 6.07 17.04; H114 1.11 6.42 15.36; H115 -0.23 5.88 16.38; C116 1.76 2.83 17.09; H117 0.93 2.61 17.77; H118 2.08 1.89 16.64; H119 2.59 3.25 17.65", "the path's end": "Cd23 -0.09 3.79 13.10; Cd30 3.34 5.75 13.00; Cd33 3.33 1.83 13.01; F49 1.11 5.64 12.28; F80 3.29 5.70 10.69; F82 4.37 3.79 12.22; F83 4.40 7.61 12.21; F85 2.20 7.63 13.78; F92 -0.70 3.87 15.53; F94 5.52 5.71 13.78; Si109 -0.45 4.77 16.86; H110 -1.78 4.86 17.50; Cl111 2.30 3.80 14.45; C112 0.16 6.45 16.38; H113 0.48 7.00 17.27; H114 1.03 6.39 15.71; H115 -0.62 7.03 15.89; C116 0.74 3.83 17.92; H117 0.81 4.28 18.92; H118 0.43 2.80 18.03; H119 1.74 3.83 17.48", "the deeper bound state": "Cd23 -0.07 3.81 12.99; Cd30 3.32 5.74 13.00; Cd33 3.33 1.83 13.01; Cd36 0.01 0.00 13.08; F49 1.11 5.67 12.23; F80 3.29 5.69 10.67; F82 4.36 3.79 12.23; F83 4.38 7.58 12.19; F85 2.19 7.62 13.77; F92 -0.09 0.15 15.46; F94 5.51 5.70 13.78; Si109 -0.87 0.90 16.69; H110 -0.68 -0.04 17.82; Cl111 2.21 3.81 14.42; C112 -2.67 1.08 16.29; H113 -2.85 2.02 15.77; H114 -3.05 0.26 15.68; H115 -3.26 1.10 17.21; C116 -0.04 2.51 17.02; H117 1.04 2.41 17.13; H118 -0.23 3.23 16.21; H119 -0.43 2.95 17.94"}, "run_times": ["search for a molecule's low forms with the learned potential OrbMol-v2, 2 runs (11 atoms): 16 s each on 8 vCPUs (AMD EPYC).", "search for the step's paths with the learned potential PET-MAD and D3(BJ) (119 atoms): 6,079 s on 16 vCPUs (AMD EPYC).", "r²SCAN+rVV10 relaxation, with the learned potential PET-MAD choosing the steps, 10 runs (108 to 119 atoms): 30 to 386 s each on 16 vCPUs (AMD EPYC, Intel Xeon).", "r²SCAN+rVV10 single point, with a search for lower electronic states, 15 runs (108 to 119 atoms): 59 to 278 s each on 16 vCPUs (AMD EPYC, Intel Xeon, Intel Xeon 6975P-C).", "r²SCAN+rVV10 relaxation of a molecule in the DFT code, with the learned potential PET-MAD choosing the steps, 3 runs (11 atoms): 23 to 62 s each on 8 vCPUs (AMD EPYC, Intel Xeon).", "r²SCAN+rVV10 single point of a molecule in the DFT code, with a search for lower electronic states, 5 runs (11 atoms): 29 to 75 s each on 8 vCPUs (AMD EPYC, Intel Xeon).", "r²SCAN+rVV10 search for saddles and their ends in the DFT code, with the learned potential PET-MAD choosing the steps, 2 runs (119 atoms): 683 to 1,247 s each on 16 vCPUs (Intel Xeon).", "rev-vdW-DF2 single point of a molecule in the DFT code, with a search for lower electronic states, 4 runs (11 atoms): 20 to 28 s each on 8 vCPUs (AMD EPYC).", "RPBE single point of a molecule in the DFT code, with a search for lower electronic states, 4 runs (11 atoms): 12 to 15 s each on 8 vCPUs (AMD EPYC).", "HSE06-D3(BJ) single point of a molecule in the DFT code, with a search for lower electronic states, 4 runs (11 atoms): 26 to 35 s each on 8 vCPUs (AMD EPYC).", "ωB97M-V single point of a molecule in the DFT code, with a search for lower electronic states, 2 runs (11 atoms): 77 to 90 s each on 8 vCPUs (AMD EPYC).", "rev-vdW-DF2 single point, with a search for lower electronic states, 4 runs (108 to 119 atoms): 38 to 128 s each on 16 vCPUs (AMD EPYC, Intel Xeon, Intel Xeon 6975P-C).", "RPBE single point, with a search for lower electronic states, 4 runs (108 to 119 atoms): 29 to 84 s each on 16 vCPUs (AMD EPYC, Intel Xeon, Intel Xeon 6975P-C).", "HSE06-D3(BJ) single point, with a search for lower electronic states, 3 runs (108 to 119 atoms): 15 to 19 s each on one H100.", "ωB97M-V single point, with a search for lower electronic states, 3 runs (108 to 119 atoms): 34 to 44 s each on one H100.", "rev-vdW-DF2 single points on 5 structures in the DFT code, with a search for lower electronic states (119 atoms): 1,069 s on 16 vCPUs (Intel Xeon).", "RPBE single points on 5 structures in the DFT code, with a search for lower electronic states (119 atoms): 301 s on 16 vCPUs (AMD EPYC).", "HSE06-D3(BJ) single points on 5 structures in the DFT code, with a search for lower electronic states (119 atoms): 88 s on one H100.", "ωB97M-V single points on 5 structures in the DFT code, with a search for lower electronic states (119 atoms): 202 s on one H100.", "r²SCAN+rVV10 force constants by finite differences in the DFT code, 6 runs (108 to 119 atoms): 273 to 2,808 s each on 16 vCPUs (AMD EPYC, Intel Xeon).", "r²SCAN+rVV10 force constants by finite differences in the DFT code, 2 runs (11 atoms): 236 to 246 s each on 8 vCPUs (AMD EPYC).", "search for bound states with the learned potential PET-MAD and D3(BJ) (119 atoms): 497 s on 16 vCPUs (AMD EPYC).", "HSE06-D3(BJ) single point, with a search for lower electronic states (108 atoms): 16 s on one H200.", "ωB97M-V single point, with a search for lower electronic states (108 atoms): 32 s on one H200.", "search for low forms with the learned potential PET-MAD and D3(BJ) (108 atoms): 926 s on 16 vCPUs (Intel Xeon).", "r²SCAN+rVV10 relaxation of a molecule in the DFT code, with the learned potential OrbMol-v2 choosing the steps, 2 runs (11 atoms): 19 to 21 s each on 16 vCPUs (AMD EPYC).", "a run of the DFT code that needed more memory, 2 runs (11 atoms): 24 to 42 s each on 8 vCPUs (AMD EPYC).", "ωB97M-V single point of a molecule in the DFT code, with a search for lower electronic states (11 atoms): 19 s on one H100.", "ωB97M-V single point of a molecule in the DFT code, with a search for lower electronic states (11 atoms): 17 s on one H200."]}